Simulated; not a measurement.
{"property": "XPS core-level shifts at a defect", "host": "monoclinic HfO₂", "formula": "HfO2", "space_group": "P2_1/c", "defect": "C on a site of O next to an interstitial H", "symbol": "C_O–H_i(+3)", "charge": 3, "series": ["Core-level shifts of C in monoclinic HfO₂", "Core-level shifts of the host's atoms around a guest on a site of O next to an interstitial H in monoclinic HfO₂"], "method": "Every value is calculated by DFT, and not measured, in the plane-wave PAW program VASP 6.6.1. The cell has 144 sites, on a lattice from r²SCAN in our DFT code, with one mean-value k-point, a cutoff of 410 eV and the PAW files C, H, Hf_sv_GW and O. The start is the lowest state of this charge in an earlier search of many sites, shapes and spins, in r²SCAN and HSE06. Its relaxation is in the meta-GGA r²SCAN, as a closed shell. That state's bonds, charges and core levels are used to choose at most three atoms, within 5.5 Å of the defect. On that structure, r²SCAN, the screened hybrid HSE06 and the GGA PBEsol give each one's binding energy as the difference of two total energies (ΔSCF), without and with a whole core hole. Its electron leaves the cell, the valence electrons relax, and the atoms and the other core electrons are held. The hole has no spin, and there is no spin–orbit coupling. Such an energy holds a constant of the PAW file, so only its shift is given, from a reference in the same supercell. Our own code aligns each cell with the perfect one by its far atoms' core levels, and takes out the potential of a charged defect's images, as Kumagai and Oba's point charges (Phys. Rev. B 89, 195205) in the crystal's calculated static permittivity. Bader charges are from critic2, with the smooth valence density summed in the whole density's basins, so they can differ from all-electron ones. The warm-ups start from neutral atoms' density, which in a charged cell draws a harmless warning from VASP's mixer (BRMIX).", "definitions": "A positive shift is to a higher binding energy. It's that between two peaks of one sample, with one Fermi level, in the limit of few defects. A defect that moves the Fermi level also moves all the peaks together, which isn't counted. A charged defect's own potential is counted, with no screening by free carriers or by a nearby defect of the other sign. The initial-state part is from the Kohn–Sham core level in the ground state, and the screening part is the rest, which is negative where the electrons screen the hole better than at the reference. The final state is the one that an SCF with a closed shell reached, and there are no satellites, widths or intensities. Few atoms lie beside a dilute defect, so a shift doesn't show that its peak could be seen. A small v is a vacancy.", "lab_check": "This method missed its lab check, whose mark was a mean miss of 25%. On 36 shifts of a host's atom with one or two known bonds changed, r²SCAN's mean miss was 0.63 eV, or 56% of the measured shifts' mean size (59% in HSE06 and 52% in PBEsol). Of the 34 that were measured at 0.3 eV or more, it gave 33 the right sign and 1 almost no shift, but it gave the smaller shift of Si–H in silicon the wrong sign. All are lines of O, C, Si, Ge or As, so no metal's line was checked, and none was measured at a lone defect in a bulk crystal. They are of the same bond at a surface, at an interface or in a film, where its strain, screening and charge differ. Our shift was too large in 13 of the 14 where our defect was charged (mostly O–H), and too small in 15 of the 22 where it was neutral. On 6 shifts between two forms of a guest, mostly in heavily doped or implanted samples, r²SCAN's mean miss was 2.55 eV (89%), with every sign right. Most of that miss is from two shifts in SiO₂ between forms of opposite charge, which it made about 2.5 times too large.", "known_error": "In our tests in r²SCAN, a cell about twice as large moved 35 shifts at 16 charged defects by a mean 0.02 eV (1.5% of their mean size) and at most 0.08, and 12 shifts at 6 neutral ones by a mean 0.04 eV (6%) and at most 0.15, at a deep defect in silicon. A cutoff of 600 eV with harder PAW files for the light elements moved 20 shifts by a mean 0.01 eV (0.7%). Like atoms' core levels in the perfect cells differ by up to 0.04 eV, and mostly by under 0.01, so a shift of under 0.1 eV means little. Searching 61 defects again, with three times the random moves, found a lower state at 7 of their 183 stable charges (4%).", "notes": ["H has no core level.", "In our tests on a few gas molecules, this PAW file for Hf, with its frozen core, made Hf 4f shifts from the HfO₂ molecule's line about 0.3 eV (19%) larger than all-electron ΔSCF's in PySCF."], "lines": [{"line": "C 1s", "atom": "C1", "which": "the defect's own C", "neighbours_in_r²SCAN": "1 H at 1.08 Å, 2 O at 1.44 to 1.46 Å and 3 Hf at 2.35 to 2.71 Å", "Bader_charge_in_r²SCAN_e": 0.47, "against": "the line of C_i(+4) in the same crystal", "shift_eV": {"r²SCAN": -4.47, "HSE06": -4.55, "PBEsol": -4.25}, "agreement_between_methods": "The three methods agree on the sign. They span 0.30 eV, or 7% of their mean size.", "parts_in_r²SCAN_eV": {"initial_state": -3.81, "screening": -0.66}, "alignment_and_images_included_in_r²SCAN_eV": -0.2, "reference_sites_in_r²SCAN": [{"neighbours": "4 O at 1.39 to 1.43 Å and 4 Hf at 2.61 to 2.81 Å", "Bader_charge_e": 2.1}]}, {"line": "Hf 4f", "atom": "Hf7", "which": "the Hf whose bonds the defect changes most, or one of several such, which is on or near a site of its own, 2.2 Å from the nearest part of the defect", "neighbours_in_r²SCAN": "6 O at 2.04 to 2.17 Å and 1 C at 2.35 Å", "Bader_charge_in_r²SCAN_e": 2.57, "against": "the line of Hf in the perfect crystal", "shift_eV": {"r²SCAN": 0.69, "HSE06": 0.71, "PBEsol": 0.67}, "agreement_between_methods": "The three methods agree on the sign. They span 0.04 eV, or 6% of their mean size.", "parts_in_r²SCAN_eV": {"initial_state": 0.8, "screening": -0.11}, "alignment_and_images_included_in_r²SCAN_eV": 0.56, "reference_sites_in_r²SCAN": [{"neighbours": "7 O at 2.04 to 2.25 Å", "Bader_charge_e": 2.65}]}, {"line": "O 1s", "atom": "O4", "which": "the O whose bonds the defect changes most, or one of several such, which is on or near a site of its own, 1.5 Å from the nearest part of the defect", "neighbours_in_r²SCAN": "1 C at 1.46 Å and 3 Hf at 2.20 to 2.32 Å", "Bader_charge_in_r²SCAN_e": -1.24, "against": "the line of O on the same kind of site in the perfect crystal", "shift_eV": {"r²SCAN": 2.58, "HSE06": 2.61, "PBEsol": 2.5}, "shift_from_the_mean_line_of_all_its_sites_eV": {"r²SCAN": 2.82, "HSE06": 2.87, "PBEsol": 2.73}, "agreement_between_methods": "The three methods agree on the sign. They span 0.11 eV, or 4% of their mean size.", "parts_in_r²SCAN_eV": {"initial_state": 2.36, "screening": 0.22}, "alignment_and_images_included_in_r²SCAN_eV": 0.56, "reference_sites_in_r²SCAN": [{"is_this_atom's": true, "share": 0.5, "neighbours": "4 Hf at 2.14 to 2.25 Å", "Bader_charge_e": -1.35, "shift_from_the_mean_eV": 0.24}, {"share": 0.5, "neighbours": "3 Hf at 2.04 to 2.14 Å", "Bader_charge_e": -1.29, "shift_from_the_mean_eV": -0.24}]}], "structure_in_r²SCAN": {"shape": "One C lies between the sites, with 1 H at 1.08 Å, 2 O at 1.44 to 1.46 Å and 3 Hf at 2.35 to 2.71 Å. One H lies between the sites, with 1 C at 1.08 Å, 5 O at 2.04 to 2.32 Å and 1 Hf at 2.31 Å. A 3-fold site of O is empty, 1.38 Å from the C and 1.67 Å from the H. Those two atoms are 1.08 Å apart. Of the host's other atoms, these have drawn apart: Hf–O from 2.25 to 2.97 Å. The empty site of O is of kind 2 of 2, which has 3 Hf at 2.04 to 2.14 Å in the perfect crystal.", "largest_force_eV_per_Å": 0.02, "triplet_above_the_closed_shell_at_this_structure_and_k_point_eV": 4.36, "nearest_and_most_shifted_atoms": {"columns": "atom, x, y and z (Å from the defect's middle), Bader charge (e), and initial-state shift (eV; C 1s, Hf 4f and O 1s) from its own site in the perfect crystal, or for one of the defect's own atoms from its reference", "rows": ["C1 -0.035 0.593 0.151 +0.47 -3.81", "H2 0.437 0.093 -0.681 -0.02 –", "O3 -0.821 1.673 -0.375 -1.24 +2.67", "O4 1.010 1.257 0.922 -1.24 +2.36", "O5 0.031 -1.533 -2.035 -1.30 +0.57", "O6 1.905 1.498 -1.445 -1.35 +0.46", "Hf7 -2.361 0.373 0.359 +2.57 +0.80", "Hf8 0.871 -2.346 -0.265 +2.62 +0.80", "Hf9 0.274 -0.022 2.559 +2.60 +0.62", "O10 1.638 -1.186 1.378 -1.36 +0.81", "Hf11 1.230 -0.026 -2.846 +2.65 +0.55", "O12 2.372 -1.081 -1.204 -1.35 +0.60", "O13 -1.499 0.974 2.236 -1.30 +0.64", "O14 -0.978 -3.139 -0.339 -1.30 +0.72", "Hf15 0.854 3.115 -0.257 +2.62 +0.71", "O16 -0.507 1.053 -3.050 -1.29 +0.54", "Hf17 -1.720 2.553 -2.401 +2.66 +0.78", "O18 3.506 1.043 2.086 -1.31 +0.87", "O19 1.856 -3.739 -1.385 -1.32 +0.89"]}, "references": {"C_i(+4)": "One C lies between the sites, with 4 O at 1.39 to 1.43 Å and 4 Hf at 2.61 to 2.81 Å. Of the host's other atoms, these have drawn apart: Hf–O from 2.14 to 2.90 Å, O–Hf from 2.16 to 2.97 Å and Hf–O from 2.14 to 2.81 Å."}, "primitive_cell_Å": ["5.1136 0.0000 -0.0068", "0.0000 5.1816 0.0000", "-0.8647 0.0000 5.2237"], "supercell_matrix": [[-1, 2, -1], [1, 2, 1], [2, -1, -1]], "nearest_image_Å": 12.4}, "run_times": ["r²SCAN relaxation in VASP, with core levels and a triplet's single point, 2 runs (145 atoms): 564 to 810 s each on 16 vCPUs (AMD EPYC).", "r²SCAN relaxation of the perfect cell in VASP, with core levels and Bader charges (144 atoms): 341 s on 16 vCPUs (AMD EPYC).", "r²SCAN single point in VASP, and its Bader charges in critic2, 3 runs (144 to 145 atoms): 246 to 343 s each on 16 vCPUs (AMD EPYC).", "r²SCAN single points without a core hole and with each, in VASP, from a semilocal warm-up, 4 runs (144 to 145 atoms): 415 to 891 s each on 16 vCPUs (AMD EPYC).", "HSE06 single point without a core hole, in VASP, from a semilocal warm-up, 3 runs (144 to 145 atoms): 1,096 to 2,085 s each on 16 vCPUs (AMD EPYC, Intel Xeon).", "HSE06 single point with a core hole, in VASP, from a semilocal warm-up, 7 runs (144 to 145 atoms): 1,254 to 1,752 s each on 16 vCPUs (AMD EPYC, Intel Xeon).", "PBEsol single points without a core hole and with each, in VASP, from a semilocal warm-up, 4 runs (144 to 145 atoms): 272 to 549 s each on 16 vCPUs (AMD EPYC).", "PBEsol single point without a core hole, in VASP, from a semilocal warm-up (144 atoms): 222 s on 16 vCPUs (AMD EPYC)."]}